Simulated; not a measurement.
{"formula": "Ca2NiIr", "space_group": "R3m", "property": "Bader charges", "method": {"name": "r²SCAN+rVV10, with Bader's analysis of the density", "program": "our DFT code", "known_error": "In our tests on over 100 crystals, our DFT code's and VASP's mean charges of an element differed by 0.01 e in the median, and by about 0.3 e at most, in perchlorates, where our DFT code's match a calculation with all the electrons."}, "notes": ["A Bader charge is not an oxidation state: in a salt it's usually smaller, and in an alloy it also counts how the atoms share the space.", "Our own script averages the atoms' charges, and gives any maximum of the density on a bond between two like atoms of a non-metal or metalloid to those atoms.", "Electrons between the atoms, as in an electride, count as an atom's unless the density has a maximum there.", "The values leave out spin–orbit coupling."], "caution": "The crystal's structure or ground state is in some doubt; see the notes after the results.", "structure": {"cell": {"a": 4.081, "c": 22.028}, "sites": [["Ca", "3a", 0, 0, 0], ["Ca", "3a", 0, 0, 0.1667], ["Ni", "3a", 0, 0, 0.4165], ["Ir", "3a", 0, 0, 0.7502]], "relaxed_in": "r²SCAN+rVV10", "starting_structure": "a calculated one from the Alexandria database"}, "values": {"mean_charges_e": {"Ca": 1.08, "Ni": -0.53, "Ir": -1.63}, "mean_basin_volumes_Å3": {"Ca": 25.5, "Ni": 20.4, "Ir": 34.6}}, "ground_state": {"method": "r²SCAN+rVV10", "program": "our DFT code", "energy_above_hull_meV_per_atom": 96, "magnetic_order": "antiferromagnetic", "kind_of_order_is_decided_in_this_method": false}, "notes_on_the_results": {"notes": ["The remaining notes are on the crystal's structure and ground state.", "The magnetic order is undecided, since the lowest states are too close to rank with confidence. DFT often gives a metal weak moments that the real one lacks, so this one's may not be real."]}, "run_times": {"this_property": ["Our DFT code, r²SCAN+rVV10 single point with Bader charges (8 atoms, 1,024 k-points, spin-polarised): 95 s on 16 vCPUs (Intel Xeon)."]}}